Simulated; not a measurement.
{"material": "ZrBi on Si(001)", "family": "metallic compounds on silicon and germanium", "design": {"semiconductor": "Si", "face": "(001)", "contact": "ZrBi"}, "name": "ZrBi on Si(001)", "semiconductor": "Si", "semiconductor_face": "(001)", "contact": "ZrBi", "contact_structure": "relaxed from COD 8100032", "contact_space_group": "Cmcm", "spin": "none, so any magnetic order is left out", "terminating_element": null, "segregated_element": null, "method": "Periodic cells of alternating semiconductor and contact, each with two interfaces and its own orientation of the contact, which takes the strain. The learned potential PET-MAD chose each cell's endings and arrangement. Our DFT code then relaxed all but the semiconductor's middle in r²SCAN (PAW, 480 eV). A barrier joins r²SCAN's Fermi level to the bulk's HSE06 band edges through the electrostatic potential in that middle, with spin–orbit coupling in the valence edge. It and the interface energy are means of the cell's two interfaces. The interface energy is against the bulk semiconductor and the strained contact, whose strain energy is the learned potential's, at the chemical potentials given, which are in the middle of any range that is left free, and against the pure element for any added atoms. That with no reservoir has each cell at the potentials that favour it least, of those that the two crystals allow. A relaxation has settled once its forces are under 0.12 eV/Å and the next step promises under 0.03 eV, or once they are under 0.35 eV/Å and two steps have gained under 0.03 eV.", "check_against_measurements": {"summary": "This method failed its comparison with measurements on such contacts. Against published barriers of 12 compound contacts on Si and Ge, half of them sputtered nitrides and most with one reading, it was 0.30 eV off (root mean square). The difference between two contacts was 0.36 eV off, which is worse than the 0.26 eV of predicting none, and had the right sign in only 7 of 18 pairs that differ by 0.2 eV or more. Three of the nitrides, including the worst miss, had an amorphous layer at the interface, which the calculation lacks, but it fails without them too. SiGe and interface energies are unchecked. So these values are this method's, and aren't known to be a real contact's.", "properties": {}}, "notes": ["every interface is clean and at 0 K; the search lets the outer 3 to 4 Å of each crystal mix, which for a reactive metal can take up most or all of the contact, as that may be only 11 Å thick", "the search is short and can miss the lowest arrangement, and the barriers have no image lowering or band bending", "the k-mesh is shifted to leave out the zone's centre, so states at a band's very edge aren't sampled; a negative barrier means that the Fermi level lies in the band, and its size is rough", "VASP supplied the band edges' small steps from the k-mesh to the true extrema, and the spin–orbit shift"], "caution": "Some of these results are doubtful; see the notes after them.", "electron_barrier_eV": 0.26, "hole_barrier_eV": 0.86, "hse06_band_gap_eV": 1.12, "interface_energy_J_per_m2": 0.52, "interface_energy_with_no_reservoir_J_per_m2": 0.97, "values_are": "means over the cells", "cells_without_a_result": 0, "barrier_standard_error_eV": 0.13, "barrier_standard_error_is": "from the difference between a cell's two interfaces", "chemical_potentials_against_the_elements_eV": {"Si": 0.0, "Zr": -0.48, "Bi": -0.48}, "cells": [{"contact_face": "(001)", "contact_strains_percent": [6.5, -1.1], "area_angstrom2": 88.8, "formula": "Bi16Si102Zr28", "electron_barrier_eV": 0.26, "hole_barrier_eV": 0.86, "interface_energy_J_per_m2": 0.36, "rough_electron_barriers_at_the_semiconductors_upper_and_lower_faces_from_the_field_in_its_middle_eV": [0.45, 0.06], "depth_of_the_deepest_atom_whose_bonding_differs_from_the_bulks_angstrom": 4.0, "k_mesh": [4, 2, 1], "largest_force_eV_per_angstrom": 0.096, "relaxation_settled": true, "thickest_mixed_layer_angstrom": 2.9, "contact_atoms": 44, "contact_atoms_over_3.6_angstrom_from_the_semiconductors": 14, "structure_from_the_learned_potential": {"lattice_angstrom": [[7.693, 0.0, 0.0], [0.0, 11.539, 0.0], [-1.949, 3.856, 34.794]], "species": ["Bi", "Bi", "Bi", "Bi", "Zr", "Zr", "Zr", "Zr", "Zr", "Zr", "Zr", "Zr", "Si", "Si", "Si", "Si", "Si", "Si", "Si", "Si", "Si", "Si", "Si", "Si", "Zr", "Si", "Si", "Zr", "Si", "Si", "Si", "Si", "Si", "Si", "Si", "Si", "Si", "Si", "Si", "Si", "Si", "Si", "Si", "Si", "Si", "Si", "Si", "Si", "Si", "Si", "Si", "Si", "Si", "Si", "Si", "Si", "Si", "Si", "Si", "Si", "Si", "Si", "Si", "Si", "Si", "Si", "Si", "Si", "Si", "Si", "Si", "Si", "Si", "Si", "Si", "Si", "Si", "Si", "Si", "Si", "Si", "Si", "Si", "Si", "Si", "Si", "Si", "Si", "Si", "Si", "Si", "Si", "Si", "Si", "Si", "Si", "Si", "Si", "Si", "Si", "Si", "Si", "Si", "Si", "Si", "Si", "Si", "Si", "Si", "Si", "Si", "Si", "Zr", "Zr", "Si", "Si", "Zr", "Zr", "Zr", "Zr", "Si", "Si", "Zr", "Zr", "Bi", "Bi", "Bi", "Bi", "Zr", "Zr", "Zr", "Zr", "Zr", "Zr", "Bi", "Bi", "Bi", "Bi", "Bi", "Bi", "Bi", "Bi", "Zr", "Zr", "Zr", "Zr"], "cartesian_positions_angstrom": [[7.717, 0.591, -14.584], [3.854, 0.557, -14.466], [1.951, 6.344, -14.442], [5.802, 6.405, -14.367], [5.854, 9.649, -14.183], [1.907, 9.696, -14.155], [7.7, 3.755, -14.016], [3.877, 3.735, -14.037], [3.796, 7.703, -12.406], [0.129, 7.66, -12.392], [5.924, 1.072, -12.179], [1.763, 0.978, -12.139], [7.506, 10.385, -12.069], [1.932, 3.867, -11.976], [4.376, 10.33, -12.017], [5.785, 3.906, -11.935], [2.062, 9.839, -11.45], [3.846, 2.601, -11.396], [5.943, 6.086, -11.032], [1.901, 5.997, -10.97], [7.698, 2.653, -10.804], [7.661, 9.024, -10.084], [3.962, 8.981, -9.931], [3.927, 6.632, -9.874], [3.798, 0.328, -9.767], [5.91, 1.93, -9.168], [1.724, 1.94, -9.145], [3.782, 4.034, -9.21], [1.884, 9.586, -8.788], [6.462, 5.849, -8.745], [1.255, 5.826, -8.716], [5.874, 9.611, -8.719], [1.89, 0.097, -7.56], [5.888, 3.804, -7.586], [5.786, 0.124, -7.55], [1.774, 3.778, -7.524], [1.906, 7.676, -7.405], [5.839, 7.682, -7.382], [3.839, 0.024, -6.164], [3.843, 3.837, -6.197], [3.865, 7.667, -6.109], [-0.005, 0.011, -6.147], [-0.03, 3.823, -6.076], [0.027, 7.719, -6.035], [3.846, 1.923, -4.76], [3.846, 5.77, -4.76], [3.846, 9.616, -4.76], [0.0, 1.923, -4.76], [0.0, 5.77, -4.76], [0.0, 9.616, -4.76], [5.77, 9.616, -3.4], [5.77, 1.923, -3.4], [5.77, 5.77, -3.4], [1.923, 9.616, -3.4], [1.923, 1.923, -3.4], [1.923, 5.77, -3.4], [5.77, 11.539, -2.04], [5.77, 3.846, -2.04], [5.77, 7.693, -2.04], [1.923, 11.539, -2.04], [1.923, 3.846, -2.04], [1.923, 7.693, -2.04], [0.0, 7.693, -0.68], [0.0, 0.0, -0.68], [0.0, 3.846, -0.68], [3.846, 7.693, -0.68], [3.846, 0.0, -0.68], [3.846, 3.846, -0.68], [0.0, 9.616, 0.68], [0.0, 1.923, 0.68], [0.0, 5.77, 0.68], [3.846, 9.616, 0.68], [3.846, 1.923, 0.68], [3.846, 5.77, 0.68], [1.923, 5.77, 2.04], [1.923, 9.616, 2.04], [1.923, 1.923, 2.04], [5.77, 5.77, 2.04], [5.77, 9.616, 2.04], [5.77, 1.923, 2.04], [1.923, 7.693, 3.4], [1.923, 11.539, 3.4], [1.923, 3.846, 3.4], [5.77, 7.693, 3.4], [5.77, 11.539, 3.4], [5.77, 3.846, 3.4], [3.846, 3.846, 4.76], [3.846, 7.693, 4.76], [3.846, 0.0, 4.76], [0.0, 3.846, 4.76], [0.0, 7.693, 4.76], [0.0, 0.0, 4.76], [3.843, 5.776, 6.154], [3.845, 9.636, 6.148], [3.847, 1.893, 6.068], [7.69, 5.791, 6.153], [7.69, 9.627, 6.134], [7.693, 1.902, 6.092], [5.756, 1.766, 7.403], [1.938, 1.766, 7.404], [5.764, 5.878, 7.52], [1.922, 5.876, 7.522], [1.908, 9.648, 7.52], [5.78, 9.647, 7.523], [5.72, 3.692, 8.627], [1.968, 3.69, 8.63], [2.083, 7.856, 8.972], [5.602, 7.854, 8.977], [5.762, 11.532, 8.99], [1.924, 11.53, 8.99], [7.688, 3.505, 10.064], [3.843, 3.7, 10.16], [6.074, 5.643, 10.35], [1.608, 5.646, 10.351], [3.843, 11.256, 10.429], [7.689, 11.44, 10.446], [7.694, 8.642, 10.74], [3.84, 8.296, 11.049], [1.928, 1.853, 11.265], [5.756, 1.853, 11.265], [3.841, 5.639, 11.649], [7.684, 6.433, 12.365], [7.684, 11.293, 13.14], [3.838, 11.288, 13.134], [1.897, 8.863, 13.292], [5.785, 8.865, 13.29], [7.689, 2.944, 13.422], [3.842, 2.814, 13.481], [5.604, 5.284, 13.56], [2.074, 5.288, 13.553], [1.881, 1.63, 15.397], [5.802, 1.636, 15.398], [3.845, 7.506, 15.363], [7.683, 7.468, 15.31], [1.91, 5.088, 16.387], [5.769, 5.098, 16.401], [3.846, 10.792, 16.055], [7.685, 10.761, 16.077], [1.924, 8.291, 17.712], [5.751, 8.276, 17.74], [3.835, 2.317, 17.655], [7.694, 2.302, 17.693], [1.935, -0.066, 18.412], [5.756, -0.049, 18.408], [3.811, 5.957, 18.585], [7.708, 5.989, 18.565]]}, "structure_relaxed_in_r2scan": {"lattice_angstrom": [[7.693, 0.0, 0.0], [0.0, 11.539, 0.0], [-1.913, 3.593, 34.71]], "species": ["Bi", "Bi", "Bi", "Bi", "Zr", "Zr", "Zr", "Zr", "Zr", "Zr", "Zr", "Zr", "Si", "Si", "Si", "Si", "Si", "Si", "Si", "Si", "Si", "Si", "Si", "Si", "Zr", "Si", "Si", "Zr", "Si", "Si", "Si", "Si", "Si", "Si", "Si", "Si", "Si", "Si", "Si", "Si", "Si", "Si", "Si", "Si", "Si", "Si", "Si", "Si", "Si", "Si", "Si", "Si", "Si", "Si", "Si", "Si", "Si", "Si", "Si", "Si", "Si", "Si", "Si", "Si", "Si", "Si", "Si", "Si", "Si", "Si", "Si", "Si", "Si", "Si", "Si", "Si", "Si", "Si", "Si", "Si", "Si", "Si", "Si", "Si", "Si", "Si", "Si", "Si", "Si", "Si", "Si", "Si", "Si", "Si", "Si", "Si", "Si", "Si", "Si", "Si", "Si", "Si", "Si", "Si", "Si", "Si", "Si", "Si", "Si", "Si", "Si", "Si", "Zr", "Zr", "Si", "Si", "Zr", "Zr", "Zr", "Zr", "Si", "Si", "Zr", "Zr", "Bi", "Bi", "Bi", "Bi", "Zr", "Zr", "Zr", "Zr", "Zr", "Zr", "Bi", "Bi", "Bi", "Bi", "Bi", "Bi", "Bi", "Bi", "Zr", "Zr", "Zr", "Zr"], "cartesian_positions_angstrom": [[7.681, 0.728, -14.578], [3.836, 0.682, -14.523], [1.908, 6.423, -14.456], [5.749, 6.528, -14.405], [5.861, 9.765, -14.246], [1.897, 9.825, -14.262], [7.633, 3.928, -14.239], [3.758, 3.813, -14.171], [3.736, 7.753, -12.429], [0.064, 7.704, -12.429], [5.929, 1.161, -12.143], [1.787, 0.961, -12.185], [7.496, 10.438, -12.132], [1.695, 3.857, -12.004], [4.371, 10.414, -12.104], [5.671, 3.945, -12.138], [2.058, 9.847, -11.572], [3.753, 2.684, -11.47], [5.988, 6.046, -11.066], [1.805, 6.032, -11.034], [7.785, 2.525, -10.653], [7.676, 9.044, -10.113], [3.863, 9.034, -9.962], [3.902, 6.668, -9.97], [3.85, 0.348, -9.804], [5.901, 1.955, -9.144], [1.794, 1.947, -9.072], [3.841, 4.057, -9.287], [1.85, 9.579, -8.768], [6.508, 5.837, -8.76], [1.284, 5.839, -8.726], [5.85, 9.624, -8.774], [1.891, 0.095, -7.546], [5.923, 3.801, -7.581], [5.785, 0.128, -7.552], [1.826, 3.801, -7.527], [1.896, 7.683, -7.378], [5.816, 7.692, -7.428], [3.846, 0.02, -6.162], [3.874, 3.845, -6.203], [3.866, 7.669, -6.107], [-0.011, 0.004, -6.147], [0.007, 3.828, -6.079], [-0.004, 7.711, -6.041], [3.846, 1.923, -4.76], [3.846, 5.77, -4.76], [3.846, 9.616, -4.76], [0.0, 1.923, -4.76], [0.0, 5.77, -4.76], [0.0, 9.616, -4.76], [5.77, 9.616, -3.4], [5.77, 1.923, -3.4], [5.77, 5.77, -3.4], [1.923, 9.616, -3.4], [1.923, 1.923, -3.4], [1.923, 5.77, -3.4], [5.77, 11.539, -2.04], [5.77, 3.846, -2.04], [5.77, 7.693, -2.04], [1.923, 11.539, -2.04], [1.923, 3.846, -2.04], [1.923, 7.693, -2.04], [0.0, 7.693, -0.68], [0.0, 0.0, -0.68], [0.0, 3.846, -0.68], [3.846, 7.693, -0.68], [3.846, 0.0, -0.68], [3.846, 3.846, -0.68], [0.0, 9.616, 0.68], [0.0, 1.923, 0.68], [0.0, 5.77, 0.68], [3.846, 9.616, 0.68], [3.846, 1.923, 0.68], [3.846, 5.77, 0.68], [1.923, 5.77, 2.04], [1.923, 9.616, 2.04], [1.923, 1.923, 2.04], [5.77, 5.77, 2.04], [5.77, 9.616, 2.04], [5.77, 1.923, 2.04], [1.923, 7.693, 3.4], [1.923, 11.539, 3.4], [1.923, 3.846, 3.4], [5.77, 7.693, 3.4], [5.77, 11.539, 3.4], [5.77, 3.846, 3.4], [3.846, 3.846, 4.76], [3.846, 7.693, 4.76], [3.846, 0.0, 4.76], [0.0, 3.846, 4.76], [0.0, 7.693, 4.76], [0.0, 0.0, 4.76], [3.845, 5.796, 6.124], [3.844, 9.636, 6.118], [3.845, 1.89, 6.109], [7.69, 5.758, 6.171], [7.691, 9.634, 6.109], [7.691, 1.938, 6.138], [5.761, 1.903, 7.49], [1.929, 1.901, 7.489], [5.74, 5.843, 7.518], [1.948, 5.843, 7.515], [1.914, 9.682, 7.471], [5.774, 9.681, 7.472], [5.038, 3.808, 8.657], [2.649, 3.808, 8.654], [1.956, 7.863, 8.895], [5.729, 7.863, 8.899], [5.771, 11.544, 8.92], [1.918, 11.543, 8.921], [7.689, 3.972, 10.875], [3.843, 4.0, 11.014], [5.765, 5.75, 10.429], [1.921, 5.749, 10.427], [3.844, 11.356, 10.365], [7.69, 11.392, 10.384], [7.689, 8.55, 10.811], [3.839, 8.524, 10.874], [1.95, 2.002, 10.987], [5.739, 2.0, 10.988], [3.844, 6.214, 12.329], [7.689, 6.22, 12.293], [7.68, 11.075, 13.095], [3.854, 11.075, 13.081], [1.908, 8.768, 13.178], [5.774, 8.761, 13.183], [7.694, 2.426, 13.374], [3.839, 2.433, 13.43], [5.781, 4.633, 13.268], [1.908, 4.636, 13.267], [1.92, 1.306, 15.357], [5.772, 1.317, 15.345], [3.833, 7.253, 15.069], [7.688, 7.245, 15.063], [1.9, 4.892, 16.124], [5.763, 4.895, 16.124], [3.847, 10.504, 16.021], [7.684, 10.505, 16.028], [1.925, 8.009, 17.497], [5.759, 7.991, 17.488], [3.841, 2.148, 17.532], [7.692, 2.141, 17.532], [1.924, -0.24, 18.314], [5.76, -0.223, 18.308], [3.817, 5.655, 18.332], [7.685, 5.68, 18.336]]}}, {"contact_face": "(001)", "contact_strains_percent": [0.4, -6.7], "area_angstrom2": 59.2, "formula": "Bi27Si69Zr33", "electron_barrier_eV": 0.27, "hole_barrier_eV": 0.85, "interface_energy_J_per_m2": 0.67, "rough_electron_barriers_at_the_semiconductors_upper_and_lower_faces_from_the_field_in_its_middle_eV": [0.1, 0.43], "k_mesh": [4, 4, 1], "largest_force_eV_per_angstrom": 0.058, "relaxation_settled": true, "thickest_mixed_layer_angstrom": 0.9, "contact_atoms": 60, "contact_atoms_over_3.6_angstrom_from_the_semiconductors": 44, "structure_from_the_learned_potential": {"lattice_angstrom": [[7.693, 0.0, 0.0], [0.0, 7.693, 0.0], [-1.569, 1.557, 47.334]], "species": ["Zr", "Zr", "Bi", "Bi", "Bi", "Zr", "Zr", "Zr", "Si", "Zr", "Si", "Si", "Si", "Zr", "Si", "Si", "Si", "Si", "Si", "Si", "Si", "Si", "Si", "Si", "Si", "Si", "Si", "Si", "Si", "Si", "Si", "Si", "Si", "Si", "Si", "Si", "Si", "Si", "Si", "Si", "Si", "Si", "Si", "Si", "Si", "Si", "Si", "Si", "Si", "Si", "Si", "Si", "Si", "Si", "Si", "Si", "Si", "Si", "Si", "Si", "Si", "Si", "Si", "Si", "Si", "Si", "Si", "Si", "Si", "Si", "Si", "Si", "Si", "Si", "Si", "Si", "Zr", "Zr", "Si", "Si", "Si", "Zr", "Zr", "Zr", "Bi", "Bi", "Bi", "Bi", "Bi", "Bi", "Zr", "Zr", "Zr", "Zr", "Zr", "Zr", "Bi", "Bi", "Bi", "Zr", "Zr", "Zr", "Bi", "Bi", "Bi", "Bi", "Bi", "Bi", "Zr", "Zr", "Zr", "Bi", "Bi", "Bi", "Zr", "Zr", "Zr", "Zr", "Zr", "Zr", "Bi", "Bi", "Bi", "Bi", "Bi", "Bi", "Zr", "Zr", "Zr"], "cartesian_positions_angstrom": [[2.636, 0.942, -14.173], [7.627, 3.569, -14.116], [7.389, 0.54, -14.062], [4.699, 3.237, -14.054], [2.106, 5.655, -14.045], [5.073, 6.256, -13.665], [2.485, 3.334, -12.0], [5.611, 1.376, -11.875], [3.011, 0.275, -11.613], [0.381, 6.299, -11.467], [7.569, 3.477, -11.469], [5.29, 6.707, -10.891], [2.93, 5.691, -10.626], [5.213, 4.201, -10.456], [0.281, 1.376, -10.367], [3.724, 1.922, -9.964], [5.92, 1.81, -8.971], [6.624, 5.929, -8.868], [1.441, 5.809, -8.755], [1.824, 1.846, -8.665], [5.812, 3.887, -7.661], [5.869, 7.694, -7.47], [1.842, 3.864, -7.486], [1.923, 7.631, -7.366], [3.852, 3.871, -6.205], [3.903, -0.029, -6.126], [-0.042, 3.84, -6.128], [0.018, 0.019, -6.045], [3.846, 5.77, -4.76], [3.846, 1.923, -4.76], [0.0, 5.77, -4.76], [0.0, 1.923, -4.76], [5.77, 1.923, -3.4], [5.77, 5.77, -3.4], [1.923, 1.923, -3.4], [1.923, 5.77, -3.4], [5.77, 3.846, -2.04], [5.77, 7.693, -2.04], [1.923, 3.846, -2.04], [1.923, 7.693, -2.04], [0.0, 0.0, -0.68], [0.0, 3.846, -0.68], [3.846, 0.0, -0.68], [3.846, 3.846, -0.68], [0.0, 1.923, 0.68], [0.0, 5.77, 0.68], [3.846, 1.923, 0.68], [3.846, 5.77, 0.68], [1.923, 5.77, 2.04], [1.923, 1.923, 2.04], [5.77, 5.77, 2.04], [5.77, 1.923, 2.04], [1.923, 7.693, 3.4], [1.923, 3.846, 3.4], [5.77, 7.693, 3.4], [5.77, 3.846, 3.4], [3.846, 3.846, 4.76], [3.846, 0.0, 4.76], [0.0, 3.846, 4.76], [0.0, 0.0, 4.76], [3.868, 5.761, 6.087], [3.819, 1.932, 6.113], [7.731, 5.765, 6.133], [7.653, 1.925, 6.147], [5.77, 5.808, 7.445], [1.909, 1.856, 7.468], [1.999, 5.687, 7.475], [5.7, 2.005, 7.513], [5.628, 0.026, 8.783], [2.0, 7.608, 8.811], [2.027, 3.733, 8.864], [5.784, 3.996, 8.908], [7.679, 7.66, 9.984], [0.074, 3.79, 10.102], [3.735, -0.016, 10.471], [3.095, 2.75, 10.772], [5.638, 1.86, 10.811], [2.162, 5.538, 11.106], [4.822, 4.44, 11.084], [6.952, 5.867, 11.228], [0.581, 1.798, 11.375], [4.846, 6.503, 12.861], [7.425, 3.893, 12.966], [2.548, 1.296, 12.998], [0.306, 6.952, 13.735], [2.723, 4.309, 13.775], [5.422, 1.721, 13.792], [5.76, 4.788, 15.372], [0.674, 2.184, 15.428], [3.234, 7.286, 15.451], [3.63, 2.607, 16.163], [1.018, 5.171, 16.223], [6.198, 0.026, 16.232], [6.114, 5.101, 18.32], [0.988, 2.535, 18.344], [3.564, 7.658, 18.348], [0.593, 7.264, 18.349], [3.148, 4.687, 18.319], [5.712, 2.137, 18.32], [3.615, 2.594, 20.453], [6.176, 0.036, 20.452], [1.053, 5.156, 20.453], [5.783, 4.76, 21.241], [0.652, 2.195, 21.255], [3.218, 7.321, 21.256], [0.228, 6.901, 22.88], [2.792, 4.335, 22.885], [5.356, 1.775, 22.886], [2.399, 1.374, 23.684], [4.965, 6.504, 23.681], [7.524, 3.943, 23.686], [5.433, 4.422, 25.815], [0.311, 1.846, 25.809], [2.875, 6.973, 25.804], [7.599, 6.58, 25.798], [2.475, 4.007, 25.806], [5.037, 1.45, 25.804], [2.426, 1.364, 27.934], [4.951, 6.531, 27.96], [7.537, 3.95, 27.913], [0.252, 6.898, 28.706], [2.81, 4.345, 28.722], [5.36, 1.786, 28.726], [5.787, 4.758, 30.337], [0.672, 2.185, 30.288], [3.212, 7.343, 30.535], [3.648, 2.61, 31.185], [6.182, 0.043, 31.1], [1.047, 5.135, 31.104]]}, "structure_relaxed_in_r2scan": {"lattice_angstrom": [[7.693, 0.0, 0.0], [0.0, 7.693, 0.0], [-1.844, 1.442, 47.183]], "species": ["Zr", "Zr", "Bi", "Bi", "Bi", "Zr", "Zr", "Zr", "Si", "Zr", "Si", "Si", "Si", "Zr", "Si", "Si", "Si", "Si", "Si", "Si", "Si", "Si", "Si", "Si", "Si", "Si", "Si", "Si", "Si", "Si", "Si", "Si", "Si", "Si", "Si", "Si", "Si", "Si", "Si", "Si", "Si", "Si", "Si", "Si", "Si", "Si", "Si", "Si", "Si", "Si", "Si", "Si", "Si", "Si", "Si", "Si", "Si", "Si", "Si", "Si", "Si", "Si", "Si", "Si", "Si", "Si", "Si", "Si", "Si", "Si", "Si", "Si", "Si", "Si", "Si", "Si", "Zr", "Zr", "Si", "Si", "Si", "Zr", "Zr", "Zr", "Bi", "Bi", "Bi", "Bi", "Bi", "Bi", "Zr", "Zr", "Zr", "Zr", "Zr", "Zr", "Bi", "Bi", "Bi", "Zr", "Zr", "Zr", "Bi", "Bi", "Bi", "Bi", "Bi", "Bi", "Zr", "Zr", "Zr", "Bi", "Bi", "Bi", "Zr", "Zr", "Zr", "Zr", "Zr", "Zr", "Bi", "Bi", "Bi", "Bi", "Bi", "Bi", "Zr", "Zr", "Zr"], "cartesian_positions_angstrom": [[2.759, 0.976, -14.068], [7.71, 3.668, -14.095], [7.53, 0.61, -13.97], [4.807, 3.229, -13.924], [2.316, 5.717, -13.964], [5.355, 6.189, -13.743], [2.548, 3.396, -11.943], [5.668, 1.363, -11.785], [2.918, 0.394, -11.465], [0.488, 6.269, -11.541], [7.661, 3.411, -11.476], [5.303, 6.697, -10.925], [2.983, 5.716, -10.616], [5.268, 4.207, -10.605], [0.564, 1.285, -10.588], [3.755, 2.014, -9.855], [5.96, 1.802, -9.012], [6.623, 5.892, -8.901], [1.454, 5.814, -8.756], [1.783, 1.874, -8.665], [5.822, 3.861, -7.667], [5.9, 7.686, -7.502], [1.834, 3.881, -7.461], [1.94, 7.646, -7.371], [3.868, 3.869, -6.209], [3.928, -0.032, -6.141], [-0.049, 3.842, -6.115], [0.032, 0.014, -6.048], [3.846, 5.77, -4.76], [3.846, 1.923, -4.76], [0.0, 5.77, -4.76], [0.0, 1.923, -4.76], [5.77, 1.923, -3.4], [5.77, 5.77, -3.4], [1.923, 1.923, -3.4], [1.923, 5.77, -3.4], [5.77, 3.846, -2.04], [5.77, 7.693, -2.04], [1.923, 3.846, -2.04], [1.923, 7.693, -2.04], [0.0, 0.0, -0.68], [0.0, 3.846, -0.68], [3.846, 0.0, -0.68], [3.846, 3.846, -0.68], [0.0, 1.923, 0.68], [0.0, 5.77, 0.68], [3.846, 1.923, 0.68], [3.846, 5.77, 0.68], [1.923, 5.77, 2.04], [1.923, 1.923, 2.04], [5.77, 5.77, 2.04], [5.77, 1.923, 2.04], [1.923, 7.693, 3.4], [1.923, 3.846, 3.4], [5.77, 7.693, 3.4], [5.77, 3.846, 3.4], [3.846, 3.846, 4.76], [3.846, 0.0, 4.76], [0.0, 3.846, 4.76], [0.0, 0.0, 4.76], [3.88, 5.763, 6.093], [3.817, 1.936, 6.126], [7.763, 5.762, 6.137], [7.646, 1.923, 6.156], [5.8, 5.82, 7.434], [1.901, 1.878, 7.489], [2.027, 5.691, 7.515], [5.696, 2.016, 7.536], [5.653, 0.022, 8.796], [2.077, 7.616, 8.847], [1.969, 3.738, 8.916], [5.751, 4.03, 8.915], [7.726, 7.742, 9.995], [-0.007, 3.938, 10.176], [3.832, -0.061, 10.537], [3.052, 2.928, 10.852], [5.568, 1.891, 10.895], [2.116, 5.66, 11.244], [4.878, 4.493, 11.134], [6.88, 6.041, 11.309], [0.613, 1.91, 11.331], [4.814, 6.533, 12.943], [7.349, 3.892, 12.967], [2.496, 1.302, 13.01], [0.326, 6.957, 13.775], [2.694, 4.342, 13.838], [5.368, 1.754, 13.826], [5.694, 4.762, 15.37], [0.612, 2.184, 15.404], [3.186, 7.321, 15.484], [3.552, 2.585, 16.201], [0.932, 5.117, 16.257], [6.143, -0.016, 16.236], [6.024, 5.047, 18.325], [0.899, 2.488, 18.335], [3.476, 7.614, 18.374], [0.503, 7.213, 18.358], [3.058, 4.64, 18.333], [5.624, 2.078, 18.317], [3.549, 2.561, 20.447], [6.109, 0.004, 20.447], [0.982, 5.125, 20.446], [5.74, 4.757, 21.256], [0.612, 2.191, 21.265], [3.174, 7.314, 21.285], [0.221, 6.924, 22.846], [2.782, 4.361, 22.853], [5.348, 1.798, 22.848], [2.409, 1.424, 23.67], [4.977, 6.551, 23.668], [7.536, 3.984, 23.667], [5.462, 4.478, 25.778], [0.339, 1.906, 25.776], [2.896, 7.033, 25.774], [7.615, 6.638, 25.775], [2.504, 4.059, 25.788], [5.059, 1.505, 25.782], [2.433, 1.424, 27.882], [4.97, 6.565, 27.89], [7.551, 3.991, 27.865], [0.231, 6.924, 28.694], [2.785, 4.373, 28.712], [5.35, 1.801, 28.713], [5.744, 4.741, 30.209], [0.635, 2.172, 30.224], [3.184, 7.329, 30.389], [3.58, 2.581, 31.141], [6.127, 0.009, 31.076], [0.963, 5.111, 31.084]]}}], "notes_on_the_results": {"notes": ["at electron barriers under 0.11 eV the Fermi level is inside r²SCAN's own conduction band, whose electrons may hold the barrier up", "in 1 of its 2 cells the two crystals have mixed, so the interface isn't abrupt: the barrier there is that of the mixed layer found, and not of the contact's own crystal and face, and the interface energy includes the heat of that reaction, as far as this thin cell and short search let it go", "the search could add or remove atoms at the chemical potentials given, as if from a reservoir, and the interface energy includes what that gained; had the two crystals been their only source, with pure elements left over, the same cells would give 0.97 J/m², or less if those elements reacted in turn"]}, "run_times": ["structure search with the learned potential PET-MAD, 2 runs (129 to 146 atoms): 801 to 872 s each on 16 vCPUs (AMD EPYC).", "r²SCAN relaxation in our DFT code, 2 runs (129 to 146 atoms): 283 to 297 s each on 16 vCPUs (AMD EPYC).", "r²SCAN single point in our DFT code (146 atoms): 249 s on 16 vCPUs (AMD EPYC).", "r²SCAN single point in our DFT code (129 atoms): 135 s on 16 vCPUs (AMD EPYC)."]}